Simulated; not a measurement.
{"series": "A free film of a compound in the phase monoclinic (P2₁/c) with (110) faces, 8 layers of cations thick, at its crystal's own lattice, with 3 × (O replaced by 2 F) on each face of the cell", "what_changes": "the compound", "about": "These values are gathered from the members' own records, and the series may have further members that aren't given here. A pair of members is compared in the methods that have both. The methods disagree on it if two put it in opposite orders, each by more than any stated margin, and it's otherwise too close to tell if one is within that margin. Signs are counted likewise. A percentage is null where the mean size is within the margin. Agreement between methods doesn't show that they're right.", "quantities": [{"quantity": "the mean surface energy of its two faces, against free HF and H2O at 0 K, in J/m²", "methods_and_checks": ["Single points, in VASP unless another code is named, on r²SCAN+rVV10 structures that the learned potential PET-MAD searched, at 0 K with static nuclei. One-shot HSE06 is HSE06's energy and levels on r²SCAN+rVV10's orbitals, without self-consistency. It hasn't been checked against measurements. A search with twice the effort, from another seed, found a lower form, by over 0.02 J/m², in 3 of 34 films with an ending or moved ions that keep their phase. The largest gain was 0.09 J/m², or 8% of their mean surface energy. The records give the forms so found, but a film with no such start may have missed as much."], "members": [{"member": "HfO2", "note": "It lies on another cut of the crystal than the one that breaks the fewest bonds, on which it ended higher or left its phase. Its cut leaves part of a rumpled layer on each face, so each of its layers here joins parts of two. Like films may lie on either cut, and a difference between them can be mainly due to that. The bare film that its change counts from lies on another cut of the crystal, so that change includes rearranging the film from one cut to the other. Its cut leaves two unlike faces.", "r²SCAN+rVV10": -0.818, "r²SCAN": -0.99, "PBEsol": -0.789, "LDA": -0.871, "one-shot HSE06": -0.863}, {"member": "ZrO2", "note": "It lies on another cut of the crystal than the one that breaks the fewest bonds, on which it ended higher or left its phase. Its cut leaves part of a rumpled layer on each face, so each of its layers here joins parts of two. Like films may lie on either cut, and a difference between them can be mainly due to that. The bare film that its change counts from lies on another cut of the crystal, so that change includes rearranging the film from one cut to the other. Its cut leaves two unlike faces.", "r²SCAN+rVV10": -0.898, "r²SCAN": -1.054, "PBEsol": -0.854, "LDA": -0.937, "one-shot HSE06": -0.934}, {"member": "Hf0.5Zr0.5O2", "note": "It lies on another cut of the crystal than the one that breaks the fewest bonds, on which it ended higher or left its phase. Its cut leaves part of a rumpled layer on each face, so each of its layers here joins parts of two. Like films may lie on either cut, and a difference between them can be mainly due to that. The bare film that its change counts from lies on another cut of the crystal, so that change includes rearranging the film from one cut to the other. Its cut leaves two unlike faces.", "r²SCAN+rVV10": -0.876, "r²SCAN": -1.04, "PBEsol": -0.834, "LDA": -0.916, "one-shot HSE06": -0.913}], "agreement": {"margin": 0.02, "all methods": {"on_each_member's_sign": {"agree": 3, "disagree": 0}, "on_each_pair's_order": {"agree": 2, "disagree": 0, "too_close_to_tell": 1}}, "r²SCAN against r²SCAN+rVV10": {"on_each_member's_sign": {"agree": 3, "disagree": 0}, "on_each_pair's_order": {"agree": 2, "disagree": 0, "too_close_to_tell": 1}, "mean_difference": -0.164, "mean_absolute_difference_as_percent_of_the_mean_size": 19.0, "mean_absolute_difference_in_changes_between_members_as_percent_of_their_mean_size": 20.0}, "PBEsol against r²SCAN+rVV10": {"on_each_member's_sign": {"agree": 3, "disagree": 0}, "on_each_pair's_order": {"agree": 2, "disagree": 0, "too_close_to_tell": 1}, "mean_difference": 0.0383, "mean_absolute_difference_as_percent_of_the_mean_size": 4.4, "mean_absolute_difference_in_changes_between_members_as_percent_of_their_mean_size": 18.8}, "LDA against r²SCAN+rVV10": {"on_each_member's_sign": {"agree": 3, "disagree": 0}, "on_each_pair's_order": {"agree": 3, "disagree": 0}, "mean_difference": -0.044, "mean_absolute_difference_as_percent_of_the_mean_size": 5.1, "mean_absolute_difference_in_changes_between_members_as_percent_of_their_mean_size": 17.5}, "one-shot HSE06 against r²SCAN+rVV10": {"on_each_member's_sign": {"agree": 3, "disagree": 0}, "on_each_pair's_order": {"agree": 3, "disagree": 0}, "mean_difference": -0.0393, "mean_absolute_difference_as_percent_of_the_mean_size": 4.6, "mean_absolute_difference_in_changes_between_members_as_percent_of_their_mean_size": 11.2}}}, {"quantity": "the film's energy over the compound's usual crystal, against free HF and H2O at 0 K, in meV per cation", "methods_and_checks": ["Single points, in VASP unless another code is named, on r²SCAN+rVV10 structures that the learned potential PET-MAD searched, at 0 K with static nuclei. One-shot HSE06 is HSE06's energy and levels on r²SCAN+rVV10's orbitals, without self-consistency. It hasn't been checked against measurements. A search with twice the effort, from another seed, found a lower form, by over 0.02 J/m², in 3 of 34 films with an ending or moved ions that keep their phase. The largest gain was 0.09 J/m², or 8% of their mean surface energy. The records give the forms so found, but a film with no such start may have missed as much."], "members": [{"member": "HfO2", "note": "It lies on another cut of the crystal than the one that breaks the fewest bonds, on which it ended higher or left its phase. Its cut leaves part of a rumpled layer on each face, so each of its layers here joins parts of two. Like films may lie on either cut, and a difference between them can be mainly due to that. The bare film that its change counts from lies on another cut of the crystal, so that change includes rearranging the film from one cut to the other. Its cut leaves two unlike faces.", "r²SCAN+rVV10": -241.8, "r²SCAN": -292.7, "PBEsol": -233.2, "LDA": -257.3, "one-shot HSE06": -255.0}, {"member": "ZrO2", "note": "It lies on another cut of the crystal than the one that breaks the fewest bonds, on which it ended higher or left its phase. Its cut leaves part of a rumpled layer on each face, so each of its layers here joins parts of two. Like films may lie on either cut, and a difference between them can be mainly due to that. The bare film that its change counts from lies on another cut of the crystal, so that change includes rearranging the film from one cut to the other. Its cut leaves two unlike faces.", "r²SCAN+rVV10": -269.9, "r²SCAN": -316.9, "PBEsol": -256.8, "LDA": -281.6, "one-shot HSE06": -280.9}, {"member": "Hf0.5Zr0.5O2", "note": "It lies on another cut of the crystal than the one that breaks the fewest bonds, on which it ended higher or left its phase. Its cut leaves part of a rumpled layer on each face, so each of its layers here joins parts of two. Like films may lie on either cut, and a difference between them can be mainly due to that. The bare film that its change counts from lies on another cut of the crystal, so that change includes rearranging the film from one cut to the other. Its cut leaves two unlike faces.", "r²SCAN+rVV10": -260.5, "r²SCAN": -309.5, "PBEsol": -248.5, "LDA": -272.8, "one-shot HSE06": -271.9}], "agreement": {"margin": 3.0, "all methods": {"on_each_member's_sign": {"agree": 3, "disagree": 0}, "on_each_pair's_order": {"agree": 3, "disagree": 0}}, "r²SCAN against r²SCAN+rVV10": {"on_each_member's_sign": {"agree": 3, "disagree": 0}, "on_each_pair's_order": {"agree": 3, "disagree": 0}, "mean_difference": -49.0, "mean_absolute_difference_as_percent_of_the_mean_size": 19.0, "mean_absolute_difference_in_changes_between_members_as_percent_of_their_mean_size": 13.9}, "PBEsol against r²SCAN+rVV10": {"on_each_member's_sign": {"agree": 3, "disagree": 0}, "on_each_pair's_order": {"agree": 3, "disagree": 0}, "mean_difference": 11.2, "mean_absolute_difference_as_percent_of_the_mean_size": 4.4, "mean_absolute_difference_in_changes_between_members_as_percent_of_their_mean_size": 16.0}, "LDA against r²SCAN+rVV10": {"on_each_member's_sign": {"agree": 3, "disagree": 0}, "on_each_pair's_order": {"agree": 3, "disagree": 0}, "mean_difference": -13.2, "mean_absolute_difference_as_percent_of_the_mean_size": 5.1, "mean_absolute_difference_in_changes_between_members_as_percent_of_their_mean_size": 13.5}, "one-shot HSE06 against r²SCAN+rVV10": {"on_each_member's_sign": {"agree": 3, "disagree": 0}, "on_each_pair's_order": {"agree": 3, "disagree": 0}, "mean_difference": -11.9, "mean_absolute_difference_as_percent_of_the_mean_size": 4.6, "mean_absolute_difference_in_changes_between_members_as_percent_of_their_mean_size": 7.8}}}, {"quantity": "the film's gap, in eV", "methods_and_checks": ["Single points, in VASP unless another code is named, on r²SCAN+rVV10 structures that the learned potential PET-MAD searched, at 0 K with static nuclei. One-shot HSE06 is HSE06's energy and levels on r²SCAN+rVV10's orbitals, without self-consistency. The crystals' ionisation energies in HSE06, one-shot or self-consistent, against 9 from photoemission on oxides and GaN: 7% off on average (our mark is 10%), and 3 are too large in size; the changes between them are 71% off (mark 50%), and 24 of 27 go the right way. This missed our marks. A search with twice the effort, from another seed, found a lower form, by over 0.02 J/m², in 3 of 34 films with an ending or moved ions that keep their phase. The largest gain was 0.09 J/m², or 8% of their mean surface energy. The records give the forms so found, but a film with no such start may have missed as much. One-shot gaps are wider than self-consistent ones by 10% in TiO2, 32% in CeO2, and within 5% of them in our other compounds that had both."], "members": [{"member": "HfO2", "note": "It lies on another cut of the crystal than the one that breaks the fewest bonds, on which it ended higher or left its phase. Its cut leaves part of a rumpled layer on each face, so each of its layers here joins parts of two. Like films may lie on either cut, and a difference between them can be mainly due to that. The bare film that its change counts from lies on another cut of the crystal, so that change includes rearranging the film from one cut to the other. Its cut leaves two unlike faces.", "r²SCAN+rVV10": 4.72, "one-shot HSE06": 5.94}, {"member": "ZrO2", "note": "It lies on another cut of the crystal than the one that breaks the fewest bonds, on which it ended higher or left its phase. Its cut leaves part of a rumpled layer on each face, so each of its layers here joins parts of two. Like films may lie on either cut, and a difference between them can be mainly due to that. The bare film that its change counts from lies on another cut of the crystal, so that change includes rearranging the film from one cut to the other. Its cut leaves two unlike faces.", "r²SCAN+rVV10": 4.34, "one-shot HSE06": 5.52}, {"member": "Hf0.5Zr0.5O2", "note": "It lies on another cut of the crystal than the one that breaks the fewest bonds, on which it ended higher or left its phase. Its cut leaves part of a rumpled layer on each face, so each of its layers here joins parts of two. Like films may lie on either cut, and a difference between them can be mainly due to that. The bare film that its change counts from lies on another cut of the crystal, so that change includes rearranging the film from one cut to the other. Its cut leaves two unlike faces.", "r²SCAN+rVV10": 4.49, "one-shot HSE06": 5.69}], "agreement": {"margin": 0.05, "one-shot HSE06 against r²SCAN+rVV10": {"on_each_member's_sign": {"agree": 3, "disagree": 0}, "on_each_pair's_order": {"agree": 3, "disagree": 0}, "mean_difference": 1.2, "mean_absolute_difference_as_percent_of_the_mean_size": 26.6, "mean_absolute_difference_in_changes_between_members_as_percent_of_their_mean_size": 10.5}}}, {"quantity": "the crystal's ionisation energy through the film's faces, as their mean, in eV", "methods_and_checks": ["Single points, in VASP unless another code is named, on r²SCAN+rVV10 structures that the learned potential PET-MAD searched, at 0 K with static nuclei. One-shot HSE06 is HSE06's energy and levels on r²SCAN+rVV10's orbitals, without self-consistency. The crystals' ionisation energies in HSE06, one-shot or self-consistent, against 9 from photoemission on oxides and GaN: 7% off on average (our mark is 10%), and 3 are too large in size; the changes between them are 71% off (mark 50%), and 24 of 27 go the right way. This missed our marks. A search with twice the effort, from another seed, found a lower form, by over 0.02 J/m², in 3 of 34 films with an ending or moved ions that keep their phase. The largest gain was 0.09 J/m², or 8% of their mean surface energy. The records give the forms so found, but a film with no such start may have missed as much. One-shot gaps are wider than self-consistent ones by 10% in TiO2, 32% in CeO2, and within 5% of them in our other compounds that had both."], "members": [{"member": "HfO2", "note": "It lies on another cut of the crystal than the one that breaks the fewest bonds, on which it ended higher or left its phase. Its cut leaves part of a rumpled layer on each face, so each of its layers here joins parts of two. Like films may lie on either cut, and a difference between them can be mainly due to that. The bare film that its change counts from lies on another cut of the crystal, so that change includes rearranging the film from one cut to the other. Its cut leaves two unlike faces.", "r²SCAN+rVV10": 9.41, "one-shot HSE06": 10.14}, {"member": "ZrO2", "note": "It lies on another cut of the crystal than the one that breaks the fewest bonds, on which it ended higher or left its phase. Its cut leaves part of a rumpled layer on each face, so each of its layers here joins parts of two. Like films may lie on either cut, and a difference between them can be mainly due to that. The bare film that its change counts from lies on another cut of the crystal, so that change includes rearranging the film from one cut to the other. Its cut leaves two unlike faces.", "r²SCAN+rVV10": 9.34, "one-shot HSE06": 10.07}, {"member": "Hf0.5Zr0.5O2", "note": "It lies on another cut of the crystal than the one that breaks the fewest bonds, on which it ended higher or left its phase. Its cut leaves part of a rumpled layer on each face, so each of its layers here joins parts of two. Like films may lie on either cut, and a difference between them can be mainly due to that. The bare film that its change counts from lies on another cut of the crystal, so that change includes rearranging the film from one cut to the other. Its cut leaves two unlike faces.", "r²SCAN+rVV10": 9.38, "one-shot HSE06": 10.12}], "agreement": {"margin": 0.05, "one-shot HSE06 against r²SCAN+rVV10": {"on_each_member's_sign": {"agree": 3, "disagree": 0}, "on_each_pair's_order": {"agree": 1, "disagree": 0, "too_close_to_tell": 2}, "mean_difference": 0.733, "mean_absolute_difference_as_percent_of_the_mean_size": 7.8, "mean_absolute_difference_in_changes_between_members_as_percent_of_their_mean_size": null}}}, {"quantity": "the energy of the change from the bare film, against free HF and H2O at 0 K, in eV for each (O replaced by 2 F)", "methods_and_checks": ["Single points, in VASP unless another code is named, on r²SCAN+rVV10 structures that the learned potential PET-MAD searched, at 0 K with static nuclei. One-shot HSE06 is HSE06's energy and levels on r²SCAN+rVV10's orbitals, without self-consistency. It hasn't been checked against measurements. A search with twice the effort, from another seed, found a lower form, by over 0.02 J/m², in 3 of 34 films with an ending or moved ions that keep their phase. The largest gain was 0.09 J/m², or 8% of their mean surface energy. The records give the forms so found, but a film with no such start may have missed as much."], "members": [{"member": "HfO2", "note": "It lies on another cut of the crystal than the one that breaks the fewest bonds, on which it ended higher or left its phase. Its cut leaves part of a rumpled layer on each face, so each of its layers here joins parts of two. Like films may lie on either cut, and a difference between them can be mainly due to that. The bare film that its change counts from lies on another cut of the crystal, so that change includes rearranging the film from one cut to the other. Its cut leaves two unlike faces.", "r²SCAN+rVV10": -2.142, "r²SCAN": -2.09, "PBEsol": -1.827, "LDA": -2.041, "one-shot HSE06": -1.874}, {"member": "ZrO2", "note": "It lies on another cut of the crystal than the one that breaks the fewest bonds, on which it ended higher or left its phase. Its cut leaves part of a rumpled layer on each face, so each of its layers here joins parts of two. Like films may lie on either cut, and a difference between them can be mainly due to that. The bare film that its change counts from lies on another cut of the crystal, so that change includes rearranging the film from one cut to the other. Its cut leaves two unlike faces.", "r²SCAN+rVV10": -2.092, "r²SCAN": -2.041, "PBEsol": -1.785, "LDA": -2.004, "one-shot HSE06": -1.849}, {"member": "Hf0.5Zr0.5O2", "note": "It lies on another cut of the crystal than the one that breaks the fewest bonds, on which it ended higher or left its phase. Its cut leaves part of a rumpled layer on each face, so each of its layers here joins parts of two. Like films may lie on either cut, and a difference between them can be mainly due to that. The bare film that its change counts from lies on another cut of the crystal, so that change includes rearranging the film from one cut to the other. Its cut leaves two unlike faces.", "r²SCAN+rVV10": -2.13, "r²SCAN": -2.078, "PBEsol": -1.816, "LDA": -2.031, "one-shot HSE06": -1.872}], "agreement": {"margin": 0.03, "all methods": {"on_each_member's_sign": {"agree": 3, "disagree": 0}, "on_each_pair's_order": {"agree": 0, "disagree": 0, "too_close_to_tell": 3}}, "r²SCAN against r²SCAN+rVV10": {"on_each_member's_sign": {"agree": 3, "disagree": 0}, "on_each_pair's_order": {"agree": 2, "disagree": 0, "too_close_to_tell": 1}, "mean_difference": 0.0517, "mean_absolute_difference_as_percent_of_the_mean_size": 2.4, "mean_absolute_difference_in_changes_between_members_as_percent_of_their_mean_size": 2.0}, "PBEsol against r²SCAN+rVV10": {"on_each_member's_sign": {"agree": 3, "disagree": 0}, "on_each_pair's_order": {"agree": 2, "disagree": 0, "too_close_to_tell": 1}, "mean_difference": 0.312, "mean_absolute_difference_as_percent_of_the_mean_size": 14.7, "mean_absolute_difference_in_changes_between_members_as_percent_of_their_mean_size": 16.0}, "LDA against r²SCAN+rVV10": {"on_each_member's_sign": {"agree": 3, "disagree": 0}, "on_each_pair's_order": {"agree": 1, "disagree": 0, "too_close_to_tell": 2}, "mean_difference": 0.096, "mean_absolute_difference_as_percent_of_the_mean_size": 4.5, "mean_absolute_difference_in_changes_between_members_as_percent_of_their_mean_size": 26.0}, "one-shot HSE06 against r²SCAN+rVV10": {"on_each_member's_sign": {"agree": 3, "disagree": 0}, "on_each_pair's_order": {"agree": 0, "disagree": 0, "too_close_to_tell": 3}, "mean_difference": 0.256, "mean_absolute_difference_as_percent_of_the_mean_size": 12.1, "mean_absolute_difference_in_changes_between_members_as_percent_of_their_mean_size": 50.0}}}, {"quantity": "the mean surface stress, in N/m", "methods_and_checks": ["Single points, in VASP unless another code is named, on r²SCAN+rVV10 structures that the learned potential PET-MAD searched, at 0 K with static nuclei. One-shot HSE06 is HSE06's energy and levels on r²SCAN+rVV10's orbitals, without self-consistency. It hasn't been checked against measurements. A search with twice the effort, from another seed, found a lower form, by over 0.02 J/m², in 3 of 34 films with an ending or moved ions that keep their phase. The largest gain was 0.09 J/m², or 8% of their mean surface energy. The records give the forms so found, but a film with no such start may have missed as much."], "members": [{"member": "HfO2", "note": "It lies on another cut of the crystal than the one that breaks the fewest bonds, on which it ended higher or left its phase. Its cut leaves part of a rumpled layer on each face, so each of its layers here joins parts of two. Like films may lie on either cut, and a difference between them can be mainly due to that. The bare film that its change counts from lies on another cut of the crystal, so that change includes rearranging the film from one cut to the other. Its cut leaves two unlike faces.", "r²SCAN+rVV10": 1.03}, {"member": "ZrO2", "note": "It lies on another cut of the crystal than the one that breaks the fewest bonds, on which it ended higher or left its phase. Its cut leaves part of a rumpled layer on each face, so each of its layers here joins parts of two. Like films may lie on either cut, and a difference between them can be mainly due to that. The bare film that its change counts from lies on another cut of the crystal, so that change includes rearranging the film from one cut to the other. Its cut leaves two unlike faces.", "r²SCAN+rVV10": 0.8}, {"member": "Hf0.5Zr0.5O2", "note": "It lies on another cut of the crystal than the one that breaks the fewest bonds, on which it ended higher or left its phase. Its cut leaves part of a rumpled layer on each face, so each of its layers here joins parts of two. Like films may lie on either cut, and a difference between them can be mainly due to that. The bare film that its change counts from lies on another cut of the crystal, so that change includes rearranging the film from one cut to the other. Its cut leaves two unlike faces.", "r²SCAN+rVV10": 0.96}]}]}